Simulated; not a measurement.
{"formula": "BaSrMgS3", "space_group": "Pnma", "property": "refractive index and optical absorption", "method": {"name": "r²SCAN+rVV10 by independent particles, moved to HSE06's gap, without excitons, local fields, phonons or spin–orbit coupling", "program": "dft", "known_error": "In our tests on 54 crystals with direct gaps over 1.2 eV, it missed the refractive index measured below the gap by 3% on average, while Abbe numbers were about a quarter too high, and absorption near the edge was often only half the measured."}, "notes": ["The onsets share the error of HSE06's gap. In our tests on 150 semiconductors to which it gave 1 to 4 eV, HSE06 missed the measured gap by 0.3 eV on average, and was up to about 1 eV too narrow in ionic ones.", "The remaining notes are on the crystal's structure and ground state.", "The gap in r²SCAN+rVV10 is typically 20 to 30% too narrow, by our tests."], "values": {"refractive_index_at_long_wavelengths": 2.12, "electronic_permittivity": 4.49, "refractive_index_at_589_nm": 2.2, "refractive_index_at_589_nm_by_polarisation": {"along a": 2.2, "along b": 2.19, "along c": 2.2}, "birefringence_at_long_wavelengths": 0.015, "birefringence_at_589_nm": 0.018, "abbe_number": 20, "onset_of_direct_absorption_at_1_per_μm_eV": 3.83, "onset_above_band_gap_eV": 0.41, "onset_of_direct_absorption_at_10_per_μm_eV": 4.41, "direct_absorption_at_589_nm_per_μm": 0, "efficiency_of_an_ideal_solar_cell_0.5_μm_thick_by_direct_absorption_percent": 0.3}, "structure": {"cell": {"a": 8.731, "b": 4.16, "c": 17.116}, "sites": [["Ba", "4c", 0.2297, 0.25, 0.0439], ["Sr", "4c", 0.0802, 0.25, 0.7814], ["Mg", "4c", 0.1229, 0.25, 0.367], ["S", "4c", 0.0122, 0.25, 0.6005], ["S", "4c", 0.179, 0.25, 0.2287], ["S", "4c", 0.3771, 0.25, 0.4205]], "relaxed_in": "r²SCAN+rVV10", "starting_structure": "a calculated one from the Open Quantum Materials Database"}, "ground_state": {"method": "r²SCAN+rVV10", "program": "dft", "energy_above_hull_meV_per_atom": 32, "magnetic_order": "none"}, "notes_on_the_results": {"notes": ["Every transition is moved up by 0.60 eV, which makes the least direct gap 3.42 eV, as in HSE06. That is also its band gap.", "The transition across r²SCAN+rVV10's least direct gap, at Γ, is forbidden or nearly so: its Kane energy 2|p|²/m is under 0.01 eV. The first transition at that point whose mean Kane energy is 1 eV or more lies 0.69 eV higher.", "Direct absorption that is under 1 per μm, but can still matter in a thick piece, begins at the least direct gap of 3.42 eV.", "Some polarisation reaches 1 per μm at 3.72 eV, and at 3.88 eV all of them do, a spread of 0.15 eV. By axis, it is first reached at 3.88 eV along a, 3.72 eV along b and 3.87 eV along c.", "Up to 10 eV, the mean ε₂, smoothed, has a peak of 8.7 at 7.1 eV."]}, "run_times": {"this_property": ["HSE06 single point with band energies (24 atoms, 24 k-points, bands at 5 k-points): 38 s on 32 vCPUs (AMD EPYC).", "r²SCAN+rVV10 single point with independent-particle optics (24 atoms, 36 k-points, 152 empty bands): 18 min on 4 vCPUs (AMD EPYC).", "r²SCAN+rVV10 single point with independent-particle optics (24 atoms, 36 k-points, 1 k-point for the optics, 89 empty bands): 22 s on 16 vCPUs (AMD EPYC).", "Together these used 99 vCPU-minutes."]}}